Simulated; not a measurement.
{"film": "Mo", "face": "Mo(111)", "precursor": "MoCl4", "co_reactants": ["HCOOH"], "about": "A calculated cycle of thermal atomic layer deposition (ALD), in growth on one face of the film itself, so it says nothing of nucleation on another material. Its values are calculated, and use a measurement only where they say so. The precursor and the process may never have been tried, and volatility wasn't calculated. * marks an adsorbed species, (g) a gas and (s) a solid. Formulas show which atoms are joined, and no multiple bonds.", "caveat": "In rev-vdW-DF2's tests of this slab with Cl, CO and an adatom, a finer k-mesh than the energies' moved an energy of adsorption by up to 0.03 eV (1.5%), a wider cell (where the site was the same) by 0.010 eV (0.6%), and more held layers by 0.06 eV (3.7%), where the percentages are of those energies' mean size.", "series": ["Thermal ALD on Mo(111) with HCOOH, in which the metal's precursor changes", "Thermal ALD on Mo(111) from MoCl4, in which the co-reactant changes", "Thermal ALD from MoCl4 and HCOOH, in which the film or its face changes"], "conditions": "MoCl4 at 10 Pa for 2 s, then HCOOH at 100 Pa for 10 s, each followed by 5 s in vacuum. Single MoCl4 units are in equilibrium with larger molecules, which are taken to land as such units with no barrier.", "method": {"slab": "The slab was cut from the crystal at rev-vdW-DF2's lattice (a = 3.149 Å), and is 9.7 Å thick, with its lowest 50% of atoms held. In rev-vdW-DF2 its surface energy is 8% above that of the lowest face that was tried, (110).", "dft": "Plane-wave PAW DFT in our DFT code. Each adsorbed fragment and each step was calculated alone on a slab about 11 to 14 Å wide. Learned potentials proposed poses and paths, and rev-vdW-DF2 gave the structures and the adsorbates' harmonic vibrations. r²SCAN+rVV10, optB88-vdW and RPBE are single points on those. optB88-vdW is close kin to rev-vdW-DF2, so their agreement shows little. RPBE has no dispersion, and can leave a molecule unbound on those structures, which acts as a false barrier to its landing, so its kinetics means little for bulky precursors.", "network": "The steps were listed by rule: the loss of each ligand, the scissions of small fragments, chosen transfers of H and of ligands, and the ways to volatile products. A step outside that list may be faster. A metal complex or silane that any of our cycles doses is taken only in the pose in which it lands, even where a step makes it on the face. Some have a form that is lower by 0.2 to about 2 eV, so such a step can be far too slow. No step here joins C* to C2*, which can matter. ", "rates": "Harmonic transition-state theory, on the adsorbates' own modes less a saddle's lowest, with those under 50 cm⁻¹ raised to that, and ideal gases with their full entropy. There's no tunnelling, and equivalent paths count once. Diffusion and a molecule's landing in its adsorbed state are assumed to have no barrier. An atom joins or leaves a solid, with no barrier, as a bare adatom. On a flat face a lone one usually lies well above the solid, so the last ligand may leave more easily at a real step or island. A metal atom can also do so with one of the face's O, as at a kink, and in a further run with one halogen. Either can give etching, which may or may not be real. Where DFT's layers of a compound film's own elements, or of Al or Zn, gather into islands, atoms also pass straight between those and the solids, which can speed etching as well as growth, though a step's values are a lone adatom's. Other atoms first have to leave theirs.", "simulation": "Our own mean-field rate equations, with 15 sites a nm² and nothing fitted to measurements, ran from the clean face for up to 100 cycles. Residues can go on building up for thousands, so even a growth that isn't marked as still changing may later fall, or stop. By-products never return, one with a metal, Si or B but no C or H leaves no faster than its vapour pressure in that functional allows (where it isn't also a reactant, and the calculated solids and 100 Pa of O2 can make it up; RPBE's is often many powers of ten above the others', and can give false etching), and the face keeps its structure. In a cycle, residues stay on top and block the face, and a solid that their chemical potentials favour is only noted. The precursor was also run by itself, on the steps that all its cycles on this face share, and once more with its metal's carbides, nitrides, oxides and phosphides free to grow and one atomic layer of the film within reach. Any carbon of its own can also become graphite, with no barrier, in a third such run, and in no other. In those three its own O, and its N except on a nitride, are crowded as its other fragments are. No other solid has a surface of its own, so the model can miss the growth of an oxide that ends a real window. The cycles ended sooner only where they repeated exactly, or were very slow to integrate. Any others are marked as still changing if their deposit varied by over 5% plus 0.005 atoms a nm² in the last 30, unless they swing. A swing's mean can depend on the time steps. Bare foreign adatoms that are under 1e-20 a site name no solid, unless the face also holds islands of them, or bare carbon chains.", "crowding": "A fragment's binding weakens as in DFT's layers of it, or of one with the same two or more atoms other than H, and steeply beyond the densest, which a small cell can make too sharp for a large ligand. Any other, and NH3, is raised by the layer's spreading pressure times its van der Waals footprint, and if it's volatile by at most its binding. Any attraction in DFT's layers is left out, unless single atoms gather into islands. A gas with a calculated vapour pressure counts as volatile above 1e-4 Pa, a sharp switch that can itself start or stop the growth. Only this cycle's own layers lend their curves, so another cycle on this face may crowd the same fragment differently. A molecule that may lie on top of the layer takes almost no room, so one that evaporates slowly can pile up past a layer. A metal complex's saddle is raised as its reactants are, and any other by the mean of its two sides. There are no hydrogen bonds between unlike species, so NH3 and H2O are hindered too much. In 5678 of our rev-vdW-DF2 calculations of a fragment or a saddle in a layer of another, made after this rule was chosen, the mean rise was 0.52 eV, and 0.80 eV by this rule, whose mean error was 0.50 eV (77% of the rises' mean size). 40% of those layers were of O, CO, Cl or F, and 75% on pure metals. A full layer can jam, since a step's products need their whole size in it, which can give a false lack of growth. Growth can be very sensitive to those sizes: making one residue 7% smaller cut one cycle's a hundredfold, and giving fragments that differ only in H their own sizes, in place of one, moved some onsets by over 200 K, in several functionals alike. The model also assumes that H crowds only H, that bare metal atoms crowd only each other, that a co-reactant's own O, N, halogen, Si, B, Al or Zn species crowd only each other (but for O beside a halide or oxide precursor), and that all the rest crowd each other. In DFT's layers those groups do crowd each other. The assumption stands in for a real layer's defects and for reactions on top of it, so the groups' amounts can add up to more than a real face holds. One further run has a single group."}, "checks_against_measurements": ["This model missed our pass mark against published processes (70% of each outcome right, and temperatures within 50 K, better than guessing their median and 75% in order). So did an earlier version, whose cases guided its changes. It ran at its own doses, on flat faces, and is fitted to no case, but wasn't built blind to any. Growth counted, self-limited or not, at any temperature that the paper tried, unless one foreign solid stayed favoured. The figures are rev-vdW-DF2's. Its new cases are too few for a pass. Of 6 processes that grew the metal, it grew it in 3, but all of those are just old cases with one more dose. In 6 that grew an oxide or a nitride, it grew no metal, but nothing else either. For 7 precursors, its temperatures of decomposition were a mean 219 K from the published ones (42% of the absolute temperature; +162 K with its sign), or 120 K (23%; +40 K) if their carbon can become graphite, against 85 K for guessing their median. Many of the published ones are only upper bounds, and one is disputed. On the old cases, which are no test of the changes, it grew the metal in 19 of the 24 that did (RPBE in 4, and rev-vdW-DF2 in 2 if every adsorbate crowds every other), and wrongly in 3 of the 11 that didn't. It was off by 78 K (16%; +58 K) in 18 lowest reported temperatures of growth, against 47 K for guessing, and by 267 K (50%; +255 K) in 8 of decomposition, or 126 K (24%; +37 K) with graphite, against 86 K. Temperatures outside 50 to 650 °C count as those ends, and without graphite 9 of the 15 precursors didn't decompose below 650 °C. Most of the processes that grew the metal burn the ligands of Ru, Rh or Ir, and none confirms the model's growth from a chloride, or of a silicide or an aluminide.", "The model also missed our pass mark on published processes for Co, Cu, Ni, Pt, W and four nitrides, with no silicide or aluminide among them. They were listed beforehand, but the model was then changed after runs on closely related cycles, and a few weren't calculated. In rev-vdW-DF2 it grew the metal in 13 of 15 that did (7 if every adsorbate crowds every other, and 4 in RPBE), though two of those were only a Cu precursor's own decomposition. The count stayed at 13 until more of nitrogen's steps were added, which made it 14, but that came after these results had been seen, so the gain is no test. It grew the metal in just 2 of 12 more that had been set aside as poorer tests. It grew a conducting nitride in 2 of 10 that did, and only from 450 °C. Of 28 that gave an oxide, another nitride or nothing, it wrongly grew the conductor in 11 (4 with that crowding), and nothing in 14. With O₂ or O₃ as the only co-reactant, all 12 processes of Co, Cu, Ni and W really gave oxides, but it gave the metal in 7. It was off by a mean 122 K (23% of the absolute temperature; +89 K with its sign) in 11 lowest reported temperatures of growth, most of all on the nitrides, against 79 K for guessing their median. In 11 temperatures of decomposition, many only bounds and none on Cu or Ni, it was off by 264 K (51%; +264 K), or 135 K (26%; +84 K) with graphite, against 66 K. Those figures count as 650 °C the 2 that didn't grow below that, and the 7 that didn't decompose (1 with graphite).", "Against the tabulated enthalpies of 26 whole reactions of 12 precursors (halides, carbonyls and RuO₄), for each molecule of precursor, the mean absolute error was 1.57 eV (47% of the mean size) in rev-vdW-DF2, 1.59 (47%) in r²SCAN+rVV10, 1.94 (57%) in optB88-vdW and 1.76 (52%) in RPBE. Every one was too far uphill in every method, so the methods' spread doesn't show this error. VASP repeated three of them in all but RPBE, and was a further 0.05 to 0.36 eV uphill (2% to 13% of the error). In rev-vdW-DF2, 93 differences between them of over 0.3 eV (5.1 on average) were 15% off, and 95% had the right sign. So rev-vdW-DF2 missed our pass mark (0.5 eV and 15%). For 3 that burn two precursors' ligands, the mean absolute error was 5.53 eV (8.9% of the mean size) in rev-vdW-DF2, 4.46 (7.1%) in r²SCAN+rVV10, 5.67 (9.1%) in optB88-vdW and 4.88 (7.8%) in RPBE. So rev-vdW-DF2 missed our pass mark (the same).", "Against 15 barriers of small molecules on Ru, Rh, Ir and NiAl, derived from measurements (three are those of functionals that match molecular beams, one of them RPBE), the mean absolute error was 0.41 eV (46% of the mean size) in rev-vdW-DF2, 0.50 (55%) in r²SCAN+rVV10, 0.35 (39%) in optB88-vdW and 0.16 (18%) in RPBE. On average rev-vdW-DF2 put the 7 from the gas 0.56 eV (77%) too low, the 5 splittings on the surface 0.29 eV (31%) too low and the 3 recombinations 0.28 eV (22%) too high. In rev-vdW-DF2, 29 differences between them of over 0.2 eV (0.87 on average) were 58% off, and 86% had the right sign. So rev-vdW-DF2 missed our pass mark (0.2 eV and 25%, with differences under 50% off and 85% right in sign). RPBE met it. Trends between faces are barely tested. No measured case had a halogen, a precursor or a large ligand, or was on Mo or a silicide.", "Against 9 binding energies of H, O and small molecules on Ru, Rh and Ir, derived from measurements, the mean absolute error was 0.33 eV (29% of the mean size) in rev-vdW-DF2, 0.49 (43%) in r²SCAN+rVV10, 0.33 (29%) in optB88-vdW and 0.29 (25%) in RPBE. In rev-vdW-DF2, all of them were too strong. RPBE's error is mostly that of NH₃ and two alkanes, which it binds too weakly or not at all. In rev-vdW-DF2, 7 differences between them of over 0.2 eV (0.61 on average) were 25% off, and 100% had the right sign. So rev-vdW-DF2 missed our pass mark (0.2 eV and 25%, with differences under 50% off and 85% right in sign). Trends between faces are barely tested. No measured case had a halogen, a precursor or a large ligand, or was on Mo or a compound."], "this_network": {"fragments": 51, "steps": {"with a saddle": 75, "with no saddle on their lowest proposed path": 3, "with an estimated top": 4, "dropped, since a fragment of theirs falls apart by itself": 6}, "layers": 12}, "how_steps_are_given": "Each functional's list is the reaction energy and the barrier (electronic, in eV), and log10 of the rate constant per second at 200, 300 and 400 °C. All are for the bare face, and count from reactants that lie apart, so crowding changes them. A rate is the constant times each reactant's coverage, and a landing's is for one site at its dose's pressure. The bonds and the prefactor are rev-vdW-DF2's, and the prefactor goes with the electronic barrier at 300 °C. The lists of fastest steps rank only scissions, chosen transfers and desorption, and not additions or most other reverse steps, which may be faster.", "cycle": {"simulation": "rev-vdW-DF2's at 400 °C", "outcome": "etching", "route": "A closed route for one unit of film, which doesn't run at any useful rate. It's pieced together from the commonest steps in any of that simulation's cycles, with a preference for taking up a co-reactant and for ordinary by-products.", "net": {"reaction": "MoCl4(g) + 2 HCOOH(g) → Mo(s) + 2 CO2(g) + 4 HCl(g)", "electronic energy, and free energy at 200, 300 and 400 °C with each gas at 1 bar, in eV": {"rev-vdW-DF2": [0.5, -1.5, -1.84, -2.19], "r²SCAN+rVV10": [0.97, -1.02, -1.37, -1.71], "optB88-vdW": [0.73, -1.27, -1.61, -1.95], "RPBE": [0.46, -1.54, -1.88, -2.23]}, "agreement": "The functionals agree on the sign at 300 °C, where they differ by up to 0.51 eV, or 30% of its mean size.", "by_other_methods": {"about": "Enthalpy at 298 K, partly from measurement. The gases and the solid's free atoms are in each method, in Gaussians, with rev-vdW-DF2's vibrations. The atoms condense by their elements' measured enthalpies of sublimation (CRC Handbook, 2000), and a compound forms from its elements in rev-vdW-DF2. It has no spin–orbit coupling, whose lowering of a heavy atom would put deposition further downhill. No rate or simulation uses it. Against the tabulated enthalpies of 12 reductions of gaseous halides and oxides by H₂, the mean absolute error was 0.46 eV (20% of the mean size) in ωB97M-V, 0.55 (23%) in ωB97M(2) and 0.35 (15%) in CCSD(T). So ωB97M-V missed our pass mark (0.5 eV and 15%). On the 26 reactions by which the slabs' methods were checked, the mean absolute error was 0.72 eV (21% of the mean size) in ωB97M-V, 0.85 (25%) in ωB97M(2) and 0.32 (9.4%) in CCSD(T). On the 3 that burn ligands, the mean absolute error was 1.68 eV (2.7% of the mean size) in ωB97M-V, 1.68 (2.7%) in ωB97M(2) and 0.32 (2.1%) in CCSD(T) (on the 1 that gave a value). No scored case had Rh or Ir.", "enthalpy_at_25_°C_eV": {"CCSD(T)": -0.9, "ωB97M-V": -0.74, "ωB97M(2)": -0.65}}}, "doses": [{"dose": "MoCl4", "sum": "1/3 Mo(s) + MoCl4(g) → 4/3 MoCl3*", "steps": [{"step": "MoCl4(g) → MoCl4*", "rev-vdW-DF2": [-5.66, 0.0, 3.7, 3.7, 3.6], "r²SCAN+rVV10": [-5.83, 0.0, 3.7, 3.7, 3.6], "optB88-vdW": [-5.66, 0.0, 3.7, 3.7, 3.6], "RPBE": [-3.8, 0.0, 3.7, 3.7, 3.6]}, {"step": "MoCl4* → MoCl3* + Cl*", "note": "In DFT further bonds parted beyond its top.", "rev-vdW-DF2": [-2.11, 0.07, 11.5, 11.7, 11.7], "r²SCAN+rVV10": [-2.27, 0.06, 11.6, 11.7, 11.8], "optB88-vdW": [-2.0, 0.1, 11.2, 11.4, 11.5], "RPBE": [-2.28, 0.11, 11.1, 11.3, 11.4], "bonds_at_the_saddle": "Mo–Cl 2.63 Å", "log10_prefactor": 12.3}, {"step": "Mo(s) → Mo*", "times": "1/3", "reaction_energy_eV": {"rev-vdW-DF2": 0.21, "r²SCAN+rVV10": 0.24, "optB88-vdW": 0.19, "RPBE": 0.17}}, {"step": "Mo* + Cl* → MoCl*", "times": "1/3", "rev-vdW-DF2": [-0.15, 0.24, 9.7, 10.1, 10.4], "r²SCAN+rVV10": [-0.15, 0.26, 9.4, 9.9, 10.3], "optB88-vdW": [-0.14, 0.25, 9.5, 10.0, 10.3], "RPBE": [-0.24, 0.27, 9.3, 9.8, 10.2], "bonds_at_the_saddle": "Mo–Cl 3.20 Å", "log10_prefactor": 12.2}, {"step": "MoCl* + Cl* → MoCl2*", "times": "1/3", "rev-vdW-DF2": [0.03, 0.26, 9.4, 9.9, 10.3], "r²SCAN+rVV10": [0.07, 0.3, 9.0, 9.5, 9.9], "optB88-vdW": [0.03, 0.27, 9.3, 9.8, 10.2], "RPBE": [-0.03, 0.3, 9.0, 9.5, 9.9], "bonds_at_the_saddle": "Mo–Cl 3.09 Å", "log10_prefactor": 12.2}, {"step": "MoCl2* + Cl* → MoCl3*", "times": "1/3", "rev-vdW-DF2": [0.18, 0.43, 7.7, 8.5, 9.1], "r²SCAN+rVV10": [0.24, 0.51, 6.8, 7.8, 8.4], "optB88-vdW": [0.18, 0.4, 8.1, 8.8, 9.3], "RPBE": [0.14, 0.32, 8.9, 9.5, 9.9], "bonds_at_the_saddle": "Mo–Cl 3.53 Å", "log10_prefactor": 12.3}]}, {"dose": "HCOOH", "sum": "4/3 MoCl3* + 2 HCOOH(g) → 4/3 Mo(s) + 2 CO2(g) + 4 HCl(g)", "steps": [{"step": "MoCl3* → MoCl2* + Cl*", "times": "4/3", "rev-vdW-DF2": [-0.18, 0.25, 10.2, 10.7, 11.0], "r²SCAN+rVV10": [-0.24, 0.28, 9.9, 10.4, 10.7], "optB88-vdW": [-0.18, 0.21, 10.5, 10.9, 11.2], "RPBE": [-0.14, 0.18, 10.9, 11.3, 11.5], "bonds_at_the_saddle": "Mo–Cl 3.53 Å", "log10_prefactor": 12.8}, {"step": "HCOOH(g) → HCOOH*", "times": "2", "rev-vdW-DF2": [-1.72, 0.0, 5.1, 5.0, 5.0], "r²SCAN+rVV10": [-1.97, 0.0, 5.1, 5.0, 5.0], "optB88-vdW": [-1.77, 0.0, 5.1, 5.0, 5.0], "RPBE": [-0.9, 0.0, 5.1, 5.0, 5.0]}, {"step": "MoCl2* → MoCl* + Cl*", "times": "4/3", "rev-vdW-DF2": [-0.03, 0.23, 10.2, 10.7, 11.0], "r²SCAN+rVV10": [-0.07, 0.24, 10.1, 10.6, 10.9], "optB88-vdW": [-0.03, 0.24, 10.2, 10.6, 10.9], "RPBE": [0.03, 0.34, 9.1, 9.7, 10.2], "bonds_at_the_saddle": "Mo–Cl 3.09 Å", "log10_prefactor": 12.7}, {"step": "HCOOH* → COOH* + H*", "times": "2", "rev-vdW-DF2": [-0.33, 0.38, 9.8, 10.3, 10.7], "r²SCAN+rVV10": [-0.42, 0.37, 9.9, 10.4, 10.7], "optB88-vdW": [-0.3, 0.45, 9.0, 9.7, 10.2], "RPBE": [-0.36, 0.4, 9.5, 10.1, 10.5], "bonds_at_the_saddle": "C–H 1.31 Å", "log10_prefactor": 13.6}, {"step": "COOH* → CO2* + H*", "times": "2", "rev-vdW-DF2": [-1.06, 0.46, 9.7, 10.3, 10.7], "r²SCAN+rVV10": [-1.12, 0.52, 9.1, 9.8, 10.2], "optB88-vdW": [-1.09, 0.53, 9.0, 9.7, 10.2], "RPBE": [-1.08, 0.55, 8.8, 9.5, 10.0], "bonds_at_the_saddle": "O–H 1.24 Å", "log10_prefactor": 14.3}, {"step": "CO2* → CO2(g)", "times": "2", "rev-vdW-DF2": [2.0, 2.0, -4.9, -1.3, 1.3], "r²SCAN+rVV10": [2.23, 2.23, -7.4, -3.3, -0.4], "optB88-vdW": [2.03, 2.03, -5.2, -1.5, 1.1], "RPBE": [1.29, 1.29, 2.6, 5.0, 6.6], "log10_prefactor": 16.4}, {"step": "MoCl* → Mo* + Cl*", "times": "4/3", "rev-vdW-DF2": [0.15, 0.39, 8.5, 9.2, 9.7], "r²SCAN+rVV10": [0.15, 0.41, 8.2, 9.0, 9.5], "optB88-vdW": [0.14, 0.39, 8.5, 9.2, 9.7], "RPBE": [0.24, 0.52, 7.1, 8.1, 8.7], "bonds_at_the_saddle": "Mo–Cl 3.20 Å", "log10_prefactor": 12.6}, {"step": "Cl* + H* → HCl(g)", "times": "4", "note": "No minimum was found for HCl*, whose pieces stand for it.", "rev-vdW-DF2": [2.69, 2.69, -13.6, -8.6, -5.2], "r²SCAN+rVV10": [3.01, 3.01, -17.0, -11.4, -7.6], "optB88-vdW": [2.73, 2.73, -14.0, -9.0, -5.5], "RPBE": [2.17, 2.17, -8.0, -4.0, -1.3], "log10_prefactor": 15.0}, {"step": "Mo* → Mo(s)", "times": "4/3", "reaction_energy_eV": {"rev-vdW-DF2": -0.21, "r²SCAN+rVV10": -0.24, "optB88-vdW": -0.19, "RPBE": -0.17}}]}]}, "competing_reactions": {"fastest_steps_of_each_reactant_and_ligand": {"MoCl4*": [{"step": "MoCl4* → MoCl2* + 2 Cl*, with no saddle by assumption", "note": "Many starts of MoCl4* fell apart as they relaxed on the learned potential PET-MAD, so the simulation lets it split and rejoin with no saddle, beside any path that has one. DFT didn't test that.", "reaction_energy_eV": {"rev-vdW-DF2": -2.3, "r²SCAN+rVV10": -2.51, "optB88-vdW": -2.18, "RPBE": -2.43}}, {"step": "MoCl4* → MoCl3* + Cl*", "values": "as above"}, {"step": "MoCl4* → MoCl4(g)", "rev-vdW-DF2": [5.66, 5.66, -41.3, -31.0, -23.8], "r²SCAN+rVV10": [5.83, 5.83, -43.1, -32.5, -25.1], "optB88-vdW": [5.66, 5.66, -41.3, -31.0, -23.8], "RPBE": [3.8, 3.8, -21.5, -14.7, -9.9], "log10_prefactor": 18.7}], "HCOOH*": [{"step": "HCOOH* → HCO* + OH*", "rev-vdW-DF2": [-0.77, 0.11, 12.4, 12.5, 12.6], "r²SCAN+rVV10": [-0.86, 0.14, 12.1, 12.3, 12.4], "optB88-vdW": [-0.74, 0.08, 12.7, 12.8, 12.9], "RPBE": [-0.73, 0.08, 12.7, 12.8, 12.9], "bonds_at_the_saddle": "C–O 1.86 Å", "log10_prefactor": 13.5}, {"step": "HCOOH* → COOH* + H*", "values": "as above"}, {"step": "HCOOH* → HCOO* + H*", "rev-vdW-DF2": [-1.06, 0.5, 9.0, 9.6, 10.1], "r²SCAN+rVV10": [-1.19, 0.52, 8.8, 9.5, 9.9], "optB88-vdW": [-1.1, 0.6, 7.9, 8.8, 9.4], "RPBE": [-1.08, 0.61, 7.8, 8.7, 9.3], "bonds_at_the_saddle": "O–H 1.30 Å", "log10_prefactor": 14.0}, {"step": "HCOOH* → HCOOH(g)", "rev-vdW-DF2": [1.72, 1.72, -1.0, 2.1, 4.3], "r²SCAN+rVV10": [1.97, 1.97, -3.7, -0.1, 2.4], "optB88-vdW": [1.77, 1.77, -1.5, 1.7, 3.9], "RPBE": [0.9, 0.9, 7.7, 9.3, 10.4], "log10_prefactor": 17.3}]}, "the_precursor_alone": {"about": "One dose and purge of the precursor on the clean face at 400 °C, in rev-vdW-DF2's simulation.", "gases_given_off_less_taken_up_per_nm2": {"MoCl4(g)": -2.5}, "left_on_each_nm2": {"MoCl3*": 3.1, "Mo*": 0.97, "Cl*": 0.58}, "one_of_its_routes": "1/3 Mo(s) + MoCl4(g) → 4/3 MoCl3*", "steps": [{"step": "MoCl4(g) → MoCl4*", "values": "as above"}, {"step": "MoCl4* → MoCl2* + 2 Cl*, with no saddle by assumption", "values": "as above"}, {"step": "MoCl2* + Cl* → MoCl3*", "times": "4/3", "values": "as above"}, {"step": "Mo(s) → Mo*", "times": "1/3", "values": "as above"}, {"step": "Mo* + Cl* → MoCl*", "times": "1/3", "values": "as above"}, {"step": "MoCl* + Cl* → MoCl2*", "times": "1/3", "values": "as above"}]}, "by_thermodynamics": {"about": "Each reactant's most favourable overall reaction by itself or with the film, whatever its rate, among the calculated solids and this network's gases, by rev-vdW-DF2's free energy at 300 °C.", "MoCl4": {"reaction": "Mo(s) + MoCl4(g) → 2 MoCl2(s)", "electronic energy, and free energy at 200, 300 and 400 °C with each gas at 1 bar, in eV": {"rev-vdW-DF2": [-2.56, -1.34, -1.11, -0.87], "r²SCAN+rVV10": [-2.52, -1.3, -1.07, -0.83], "optB88-vdW": [-2.7, -1.48, -1.25, -1.01], "RPBE": [-1.09, 0.12, 0.36, 0.59]}, "agreement": "The functionals disagree on the sign at 300 °C, where they differ by up to 1.61 eV, or 170% of its mean size."}, "HCOOH": {"reaction": "3 Mo(s) + HCOOH(g) → Mo2C(s) + MoO2(s) + H2(g)", "electronic energy, and free energy at 200, 300 and 400 °C with each gas at 1 bar, in eV": {"rev-vdW-DF2": [-2.92, -2.76, -2.68, -2.61], "r²SCAN+rVV10": [-3.05, -2.89, -2.81, -2.74], "optB88-vdW": [-3.18, -3.03, -2.95, -2.87], "RPBE": [-1.71, -1.56, -1.48, -1.4]}, "agreement": "The functionals agree on the sign at 300 °C, where they differ by up to 1.47 eV, or 59% of its mean size."}}, "decomposition_in_the_gas": {"method": "Single points in Gaussian bases in our DFT code, on PBE0-D3(BJ) structures, for the single steps that a search with the learned potential OrbMol-v2 found likeliest. Saddles have transition-state theory's rates, and bonds that break without one a ceiling, from rejoining at every collision. The rates are for 10 Pa of the vapour in 100 Pa of N2, and are forward ones alone, so less is lost where the products rejoin. Surfaces, chains and routes of several steps aren't counted, and can be far faster. Against 5 measured rates of silanes' and aluminium alkyls' eliminations at high pressure, the rates were off by a mean factor of 18.1 in ωB97M-V, 19.8 in PBE0-D3(BJ) and 86.0 in r²SCAN-D4. As free-energy barriers, in ωB97M-V, 8 differences between them of over 0.2 eV (0.68 on average) were 29% off, and 100% had the right sign. So ωB97M-V missed our pass mark (tenfold, with differences under 50% off and 85% right in sign). No transition metal's rate was checked, nor the slowing at low pressure. These rates aren't in the simulation.", "MoCl4": {"fastest_at_400_°C": "MoCl4 → MoCl3 + Cl", "log10 of a ceiling on the calculated channels' forward rate per second at 200, 300 and 400 °C": {"ωB97M-V": [-19.1, -13.3, -9.4], "PBE0-D3(BJ)": [-20.2, -14.2, -10.2], "r²SCAN-D4": [-22.6, -16.1, -11.7], "ωB97M(2)": [-20.0, -14.1, -10.0], "CCSD(T)": [-18.8, -13.1, -9.2]}}, "HCOOH": {"fastest_at_400_°C": "HCOOH → H2O + CO", "log10 of the calculated channels' forward rate per second at 200, 300 and 400 °C": {"ωB97M-V": [-18.4, -13.1, -9.4], "PBE0-D3(BJ)": [-18.0, -12.8, -9.1], "r²SCAN-D4": [-16.7, -11.7, -8.2], "ωB97M(2)": [-18.3, -13.0, -9.3], "CCSD(T)": [-18.4, -13.1, -9.3]}}}}, "simulated_growth": {"about": "Simulated every 25 °C. Growth is the metal's atoms a nm² in the last cycle, and counts from 0.15. It's unlimited, as in chemical vapour deposition, if it's over 30 or if a dose of the precursor by itself still deposits over a quarter as much after 200 to 1,900 s of it, on the shared steps, which lack any traps or routes that this cycle's add. That deposit may then still be changing, by tenfold or more. What one reactant deposits otherwise is named at about that share, and etching is a net loss of the metal. Such rates assume an endless supply of gas. Self-limited growth needn't be saturated, since the cycle may clear the residues that stop a reactant by itself. A window is where growth is self-limited, the metal's share of the deposit is within 9 at.% of the film's, the precursor doesn't go on depositing with its residues, and no foreign solid is named. One is named only if it's favoured at the end of every dose (in unlimited growth, of the precursor's), among the elements and the incomplete set of compounds, nearly all binary, that were calculated. The face also has to hold over one atom a nm² of each of its foreign elements, even if only in whole ligands, so a solid may be favoured within a window too. Of several, the one that gains most for each of its atoms is named, though another may be more stable. Where the cycles swing, and no solid passes that test in all of them, one that passes it in over half of them is named. All four functionals put every checked deposition from a halide, a carbonyl or RuO4 too far uphill, by about half of its enthalpy's mean size, so a lack of growth, or etching, may be false even where they agree.", "doubt": "MoO2 leaves as fast as its vapour pressure in the model allows at 625 to 650 °C in RPBE. That rate is an upper bound, and the pressure can be several powers of ten off, so any etching, onset or end of growth there is unsure. At 225 °C in r²SCAN+rVV10 the cycles don't settle, but swing, and their mean is given. Such swings need the model's uniform layer, and may not be real. Near or below the simulated amounts of O*, DFT's layers rebuild the face or react, so their saturation is unsure, and a real face may go on reacting.", "rev-vdW-DF2": {"outcomes": {"50 to 150 °C": "no growth of Mo, with solid MoCl2 favoured", "175 °C": "no growth of Mo", "200 to 650 °C": "etching"}, "°C": [100, 150, 200, 250, 300, 350, 400], "Mo in a cycle": [0, 0, -0.5, -0.41, -0.51, -0.82, -0.93], "Mo from the precursor alone": [0, 0, 0, -0.037, 0, 0, 0], "at_175_°C_where_the_cycles_give_no_growth": {"left_on_each_nm2": {"Cl*": 2.1, "MoCl3*": 1.4, "MoO2Cl*": 0.5, "MoO2Cl2*": 0.36}}}, "r²SCAN+rVV10": {"outcomes": {"50 to 75 °C": "no growth of Mo, with solid MoCl2 favoured", "100 to 175 °C": "no growth of Mo", "200 °C": "no growth of Mo, with solid MoO2 favoured", "225 °C": "etching, with solid MoO2 favoured", "250 to 650 °C": "etching"}, "°C": [100, 150, 200, 250, 300, 350, 400], "Mo in a cycle": [0, 0, 0, -0.51, -0.56, -0.65, -0.88], "Mo from the precursor alone": [0, 0, 0, -0.0061, -0.23, -0.005, -0.021], "where_the_layer_swings_from_cycle_to_cycle_so_that_the_last_ones'_mean_is_given": "225 °C", "at_200_°C_where_the_cycles_give_no_growth": {"left_on_each_nm2": {"MoO2Cl*": 1.5, "MoO2Cl2*": 0.85, "MoCl3*": 0.69, "H*": 0.64}}}, "optB88-vdW": {"outcomes": {"50 to 150 °C": "no growth of Mo, with solid MoCl2 favoured", "175 °C": "no growth of Mo", "200 to 650 °C": "etching"}, "°C": [100, 150, 200, 250, 300, 350, 400], "Mo in a cycle": [0, 0, -0.65, -0.68, -1.1, -2.0, -2.3], "Mo from the precursor alone": [0, 0, 0, -0.079, -0.026, 0, -0.013], "where_the_layer_swings_from_cycle_to_cycle_so_that_the_last_ones'_mean_is_given": "175 to 200 °C", "at_175_°C_where_the_cycles_give_no_growth": {"left_on_each_nm2": {"Cl*": 3.1, "MoCl3*": 1.1, "MoO2Cl2*": 0.37, "MoO2Cl*": 0.32}}}, "RPBE": {"outcomes": {"50 to 75 °C": "no growth of Mo, with solid MoCl2 favoured", "100 to 300 °C": "no growth of Mo", "325 to 650 °C": "etching"}, "°C": [100, 150, 200, 250, 300, 350, 400], "Mo in a cycle": [0, 0, 0, 0, -0.072, -0.82, -2.7], "Mo from the precursor alone": [0, -0.092, 0, 0, -0.077, -0.53, -2.3], "at_300_°C_where_the_cycles_give_no_growth": {"left_on_each_nm2": {"MoCl3*": 3.2, "Mo*": 1.1, "Cl*": 0.13}}}, "rev-vdW-DF2, if every adsorbate crowds every other": {"50 to 200 °C": "no growth of Mo, with solid MoCl2 favoured", "225 °C": "no growth of Mo", "250 to 275 °C": "etching", "300 °C": "no growth of Mo, with solid MoCl2 favoured", "325 °C": "etching, with solid MoCl2 favoured", "350 °C": "etching, with solid MoO2 favoured", "375 to 650 °C": "etching"}, "rev-vdW-DF2, if a metal atom can join or leave the film with one halogen, as at a kink": {"50 to 150 °C": "no growth of Mo, with solid MoCl2 favoured", "175 °C": "no growth of Mo", "200 to 650 °C": "etching"}}, "one_simulated_cycle": {"about": "Cycle 26 of rev-vdW-DF2's simulation at 400 °C, on each nm². Only the largest amounts are given.", "doses": [{"dose": "MoCl4", "gases_given_off_less_taken_up": {"MoO2Cl2(g)": 5.8, "MoCl4(g)": -5.3, "Cl2(g)": 0.053}, "left_after_its_purge": {"MoCl3*": 2.9, "Mo*": 0.97, "Cl*": 0.86}}, {"dose": "HCOOH", "gases_given_off_less_taken_up": {"HCOOH(g)": -34, "H2(g)": 29, "CO2(g)": 21, "CO(g)": 12, "HCl(g)": 8.7, "MoO2Cl2(g)": 0.42, "H2O(g)": 0.0058}, "left_after_its_purge": {"O*": 12, "Mo*": 0.97, "MoO2*": 0.054}}]}, "simulated_window_up_to_400_°C": {"rev-vdW-DF2": "none", "r²SCAN+rVV10": "none", "optB88-vdW": "none", "RPBE": "none", "agreement": "No functional has one.", "rev-vdW-DF2, if every adsorbate crowds every other": "none", "rev-vdW-DF2, if a metal atom can join or leave the film with one halogen, as at a kink": "none"}}